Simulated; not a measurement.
{"material": "amorphous SiO₂/largely crystalline HfO₂ with an oxide layer of 75% Ta and 25% Zr", "family": "dipole layers between amorphous silica and largely crystalline hafnia", "design": {"dopant": "Zr", "codopant": "Ta", "share": 75}, "added_cations_1e14_per_cm2": {"Ta": 5.44, "Zr": 1.81}, "method": "Learned potentials made this structure. NEP89 quenched the two films, and PET-MAD relaxed them, and then, with every mass set to 25 u, melted the middle of the stack at 5000 K, held it at 3200 K for 4.5 ps, cooled it to 1400 K in 9 ps and then to 100 K, and relaxed it. r²SCAN at 500 eV (PAW, Γ point, dipole correction) then relaxed it for up to 12 steps, towards 0.12 eV/Å. Atoms tagged 0 stayed where the potentials put them, and those tagged 2 moved as one body. The undoped stacks' and crystalline oxides' values were calculated beforehand in the DFT code, with the same PAW files. A threshold shift is the vacuum step of a blank, which is the same stack with a layer of HfO₂, less this stack's.", "check_against_measurements": "This method missed its check: for six elements, differences between mean shifts were 0.32 V off, where 0.25 was allowed and predicting no change gives 0.44. That supports a large change's direction, and not its size. The other quantities are unchecked. No measured shift was compared for Zr.", "limits": "There is no silicon channel, gate metal or fixed charge, and the layer was put at the interface by hand. The potentials have no explicit long-range electrostatics. PET-MAD's energies favour large dipoles more than r²SCAN's do, so it probably exaggerates differences between layers. The slab's free faces can set its gap. The melt's height is fixed by an assumed volume for each oxide, which the added thickness mostly repeats.", "note": "This is one small glass. Its step scatters from glass to glass by 0.6 to 1.2 V, depending on the layer, so only the mean of many is a prediction. A state's shares are as the DFT code divides it among the atoms, and another division would give other shares.", "zero_of_the_shifts": "The blank only adds HfO₂ to HfO₂, which should shift nothing, yet its vacuum step lies 0.26 ± 0.05 V from that of the stack with no layer, for an unknown cause. So the zero of these shifts is unsure by about that much, and those from the blank were mostly more negative than the measured ones. This layer's mean shift is negative from the blank and positive from the stack with no layer, so the calculation doesn't show which way it moves a threshold.", "threshold_shift_of_all_cells_V": {"mean": -0.092, "standard_error": 0.071, "cells": 126, "mean_from_the_stack_with_no_layer": 0.18}, "r2SCAN": {"vacuum_step_hafnia_less_silica_eV": -0.21, "slab_gap_eV": 3.511, "highest_filled_state_shares": {"O": 0.95, "Si": 0.0, "Hf": 0.05, "Ta": 0.0, "Zr": 0.0}, "lowest_empty_state_shares": {"O": 0.32, "Si": 0.04, "Hf": 0.03, "Ta": 0.01, "Zr": 0.6}, "threshold_shift_V": -0.538, "largest_force_left_eV_per_angstrom": 0.1, "dopants": {"Ta": {"effective_coordination_number": 4.83, "oxygen_bond_angstrom": 1.928, "share_of_its_oxygens_on_Si": 0.15, "share_of_its_oxygens_on_Hf": 0.65}, "Zr": {"effective_coordination_number": 4.35, "oxygen_bond_angstrom": 2.044, "share_of_its_oxygens_on_Si": 0.56, "share_of_its_oxygens_on_Hf": 0.44}}, "Si_O_Si_bridges": 43, "oxygens_on_one_Si": 10, "O_O_bonds": 0}, "structure_from_the_learned_potentials": {"cell_angstrom": [10.5, 10.5, 29.0], "elements": "O Si Si O Si Si O O O O O O O O Si Si O Si O O Si O Si O O O O O O O O O Si Si Si Si O Si O O O O O O O O O Si Si Si O O Si O Si Si Si O O Si O Si O O O O O O O O Si O O O O Hf O Hf Hf O O Hf O O Hf O O O O O O O O O Hf O O O O Hf Hf O Hf Hf Hf O O Hf O Hf O O Hf Hf Hf O Hf O Hf Hf O Hf O O O O O O O O O O O O Hf O O Hf O O Hf Hf O O O O O O O O Ta O O Ta O Zr Ta O Ta O O O Ta O O O O O Zr Ta O", "tags": "001111010100100111101010100001111000001110011111100001000101111000001001212112212111211222221112121212211222212222211212111111122121111222211212111111111111111111111111111", "positions_angstrom": [[3.792, 8.636, 7.468], [7.759, 6.128, 5.735], [10.014, 1.337, 9.396], [7.971, 9.751, 11.96], [0.324, 8.689, 8.837], [3.837, 9.836, 12.832], [2.529, 9.743, 5.539], [4.064, 5.161, 9.666], [0.84, 8.974, 7.342], [9.819, 7.41, 8.813], [9.82, 1.981, 7.87], [0.315, 0.647, 5.85], [10.366, 10.188, 9.344], [5.934, 2.507, 5.444], [5.158, 8.145, 8.209], [6.572, 10.433, 11.481], [7.743, 3.857, 11.691], [3.15, 1.348, 8.83], [5.303, 9.726, 12.142], [5.305, 6.587, 7.827], [1.711, 3.422, 10.452], [7.894, 6.068, 7.346], [4.808, 5.1, 11.102], [7.062, 10.428, 5.399], [5.136, 3.642, 11.736], [6.581, 5.103, 5.287], [7.075, 1.338, 7.596], [5.059, 8.904, 5.161], [7.426, 7.683, 5.326], [4.57, 8.36, 9.732], [2.97, 8.782, 11.797], [6.326, 0.083, 9.876], [7.785, 5.385, 11.115], [0.003, 4.905, 5.874], [1.467, 10.311, 6.623], [2.9, 5.617, 5.668], [6.392, 8.9, 7.466], [5.436, 4.038, 5.752], [4.346, 6.298, 14.579], [1.736, 8.235, 9.719], [6.381, 2.656, 9.746], [0.161, 3.307, 5.72], [8.515, 2.015, 5.548], [6.227, 5.829, 10.824], [2.168, 3.217, 11.963], [0.566, 2.396, 9.986], [2.902, 2.821, 9.442], [6.515, 2.875, 11.343], [6.1, 1.342, 8.853], [7.073, 1.446, 5.978], [10.377, 5.223, 7.472], [4.625, 1.343, 8.176], [3.629, 8.592, 5.832], [8.635, 5.268, 9.718], [6.535, 8.962, 5.827], [9.963, 1.967, 6.25], [4.356, 5.309, 8.091], [3.604, 1.093, 16.667], [9.2, 5.596, 5.152], [3.289, 5.378, 13.769], [3.093, 0.127, 9.928], [3.14, 9.049, 10.178], [8.931, 1.352, 10.625], [1.372, 5.433, 5.2], [4.016, 4.548, 5.081], [2.956, 5.472, 7.293], [5.168, 4.098, 7.367], [2.117, 0.875, 7.697], [1.296, 5.028, 10.447], [3.246, 7.139, 5.26], [9.157, 5.873, 8.325], [6.726, 1.461, 12.122], [4.38, 7.353, 23.919], [10.124, 6.271, 17.134], [0.883, 10.167, 23.874], [9.773, 9.739, 19.739], [3.82, 9.115, 14.274], [0.882, 3.547, 22.384], [4.383, 8.799, 22.397], [5.81, 0.846, 18.085], [6.134, 4.962, 21.903], [1.42, 7.23, 17.823], [7.908, 3.914, 20.208], [3.381, 0.85, 12.917], [4.381, 3.546, 22.387], [1.008, 8.829, 20.305], [1.882, 6.031, 16.285], [6.134, 10.212, 21.913], [0.881, 4.913, 23.86], [7.88, 10.166, 23.874], [7.884, 4.914, 23.86], [2.632, 4.961, 21.904], [8.878, 4.656, 15.46], [3.622, 1.274, 19.589], [2.636, 10.04, 19.821], [7.879, 2.109, 23.915], [9.495, 7.411, 14.947], [7.879, 7.354, 23.918], [9.782, 3.573, 17.808], [6.131, 6.209, 23.489], [0.269, 5.654, 15.275], [4.38, 2.107, 23.918], [0.882, 8.801, 22.4], [10.45, 9.997, 15.655], [8.723, 8.058, 13.195], [2.633, 2.432, 22.102], [9.632, 7.686, 22.108], [7.882, 8.8, 22.398], [9.631, 10.213, 21.918], [6.123, 4.701, 19.659], [6.131, 7.686, 22.107], [2.631, 10.213, 21.915], [9.631, 6.208, 23.49], [9.63, 0.965, 23.499], [2.631, 6.208, 23.489], [5.641, 6.555, 19.477], [9.512, 4.954, 19.345], [0.882, 2.109, 23.914], [0.797, 2.352, 18.372], [6.131, 0.962, 23.496], [1.421, 8.662, 15.971], [8.488, 7.498, 17.094], [0.594, 3.472, 14.965], [8.023, 8.803, 20.342], [0.774, 3.552, 20.089], [7.047, 8.93, 17.98], [4.363, 9.024, 20.254], [9.631, 2.434, 22.104], [4.386, 10.165, 23.871], [2.608, 9.271, 17.946], [4.383, 4.912, 23.86], [4.744, 8.868, 16.451], [2.58, 3.298, 18.159], [8.667, 0.719, 18.86], [6.158, 8.367, 19.662], [9.632, 4.961, 21.902], [6.13, 2.433, 22.103], [7.88, 3.548, 22.385], [2.632, 7.687, 22.107], [0.845, 0.681, 19.407], [2.5, 4.86, 19.716], [2.632, 0.964, 23.497], [8.136, 6.232, 18.702], [0.882, 7.353, 23.918], [8.813, 2.072, 14.013], [3.024, 6.404, 18.705], [7.757, 1.972, 16.45], [0.476, 1.384, 12.608], [8.457, 9.748, 16.156], [6.731, 6.833, 16.257], [9.317, 2.916, 15.745], [9.714, 9.912, 13.739], [4.32, 3.957, 20.278], [4.341, 2.131, 18.12], [3.734, 5.772, 12.145], [2.11, 2.256, 13.688], [3.046, 9.817, 16.088], [5.551, 3.578, 18.059], [7.531, 0.388, 17.462], [1.766, 0.437, 15.013], [10.043, 8.712, 17.994], [8.305, 6.383, 12.22], [5.512, 7.664, 15.189], [0.705, 6.048, 19.467], [3.302, 3.86, 14.227], [0.02, 7.639, 12.084], [10.456, 1.328, 16.648], [6.776, 8.217, 13.956], [1.536, 6.69, 11.584], [9.243, 0.954, 12.584], [1.735, 5.982, 13.563]]}, "structure_after_r2SCAN": {"cell_angstrom": [10.5, 10.5, 29.0], "elements": "O Si Si O Si Si O O O O O O O O Si Si O Si O O Si O Si O O O O O O O O O Si Si Si Si O Si O O O O O O O O O Si Si Si O O Si O Si Si Si O O Si O Si O O O O O O O O Si O O O O Hf O Hf Hf O O Hf O O Hf O O O O O O O O O Hf O O O O Hf Hf O Hf Hf Hf O O Hf O Hf O O Hf Hf Hf O Hf O Hf Hf O Hf O O O O O O O O O O O O Hf O O Hf O O Hf Hf O O O O O O O O Ta O O Ta O Zr Ta O Ta O O O Ta O O O O O Zr Ta O", "tags": "001111010100100111101010100001111000001110011111100001000101111000001001212112212111211222221112121212211222212222211212111111122121111222211212111111111111111111111111111", "positions_angstrom": [[3.792, 8.636, 7.468], [7.759, 6.128, 5.735], [10.026, 1.313, 9.383], [8.057, 9.637, 11.881], [0.33, 8.666, 8.833], [3.973, 9.692, 12.744], [2.529, 9.743, 5.539], [4.1, 5.144, 9.667], [0.84, 8.974, 7.342], [9.801, 7.406, 8.804], [9.82, 1.981, 7.87], [0.315, 0.647, 5.85], [10.392, 10.164, 9.344], [5.934, 2.507, 5.444], [5.158, 8.145, 8.209], [6.655, 10.338, 11.422], [7.776, 3.741, 11.669], [3.156, 1.328, 8.831], [5.41, 9.541, 12.024], [5.305, 6.587, 7.827], [1.723, 3.379, 10.445], [7.894, 6.068, 7.346], [4.857, 5.029, 11.098], [7.062, 10.428, 5.399], [5.163, 3.569, 11.727], [6.581, 5.103, 5.287], [7.075, 1.338, 7.596], [5.059, 8.904, 5.161], [7.426, 7.683, 5.326], [4.568, 8.334, 9.717], [2.998, 8.722, 11.745], [6.383, 0.016, 9.816], [7.832, 5.262, 11.095], [0.003, 4.905, 5.874], [1.467, 10.311, 6.623], [2.9, 5.617, 5.668], [6.392, 8.9, 7.466], [5.436, 4.038, 5.752], [4.4, 6.122, 14.551], [1.75, 8.204, 9.669], [6.391, 2.603, 9.747], [0.161, 3.307, 5.72], [8.515, 2.015, 5.548], [6.283, 5.756, 10.84], [2.162, 3.137, 11.95], [0.571, 2.377, 9.956], [2.917, 2.795, 9.442], [6.53, 2.774, 11.352], [6.103, 1.305, 8.85], [7.073, 1.446, 5.978], [10.377, 5.223, 7.472], [4.625, 1.343, 8.176], [3.629, 8.592, 5.832], [8.65, 5.192, 9.679], [6.535, 8.962, 5.827], [9.963, 1.967, 6.25], [4.356, 5.309, 8.091], [3.774, 0.81, 16.557], [9.2, 5.596, 5.152], [3.325, 5.217, 13.755], [3.093, 0.1, 9.914], [3.135, 9.02, 10.138], [8.959, 1.284, 10.614], [1.372, 5.433, 5.2], [4.016, 4.548, 5.081], [2.956, 5.472, 7.293], [5.168, 4.098, 7.367], [2.117, 0.875, 7.697], [1.332, 4.977, 10.397], [3.246, 7.139, 5.26], [9.157, 5.873, 8.325], [6.682, 1.344, 12.088], [4.669, 6.889, 23.601], [10.33, 5.968, 17.008], [1.171, 9.703, 23.556], [10.03, 9.386, 19.458], [3.989, 8.898, 14.138], [1.171, 3.083, 22.066], [4.671, 8.335, 22.079], [5.992, 0.52, 17.931], [6.423, 4.498, 21.585], [1.688, 6.886, 17.604], [8.202, 3.458, 19.919], [3.571, 0.72, 12.87], [4.67, 3.082, 22.068], [1.263, 8.419, 19.967], [2.055, 5.644, 16.071], [6.423, 9.748, 21.595], [1.17, 4.449, 23.541], [8.168, 9.703, 23.556], [8.173, 4.45, 23.541], [2.921, 4.497, 21.585], [8.993, 4.354, 15.39], [3.819, 0.937, 19.395], [2.906, 9.685, 19.545], [8.168, 1.645, 23.597], [9.604, 7.117, 14.84], [8.168, 6.89, 23.6], [10.048, 3.23, 17.611], [6.42, 5.745, 23.171], [0.381, 5.33, 15.142], [4.669, 1.643, 23.599], [1.171, 8.337, 22.082], [10.613, 9.632, 15.582], [8.816, 7.897, 13.145], [2.921, 1.968, 21.784], [9.921, 7.222, 21.79], [8.171, 8.336, 22.08], [9.919, 9.749, 21.6], [6.476, 4.344, 19.313], [6.42, 7.222, 21.788], [2.92, 9.749, 21.597], [9.92, 5.744, 23.171], [9.919, 0.501, 23.18], [2.92, 5.745, 23.171], [5.831, 6.166, 19.235], [9.79, 4.581, 19.172], [1.17, 1.645, 23.596], [1.075, 1.993, 18.123], [6.42, 0.498, 23.178], [1.652, 8.319, 15.714], [8.654, 7.13, 16.888], [0.715, 3.189, 14.838], [8.341, 8.331, 20.034], [1.061, 3.157, 19.824], [7.258, 8.548, 17.77], [4.606, 8.622, 19.954], [9.92, 1.97, 21.786], [4.674, 9.701, 23.553], [2.81, 8.863, 17.707], [4.672, 4.449, 23.542], [4.999, 8.675, 16.292], [2.819, 3.0, 17.875], [8.833, 0.329, 18.655], [6.405, 7.953, 19.453], [9.921, 4.497, 21.584], [6.419, 1.97, 21.785], [8.169, 3.084, 22.067], [2.921, 7.223, 21.789], [1.087, 0.314, 19.14], [2.792, 4.499, 19.421], [2.92, 0.5, 23.179], [8.299, 5.74, 18.491], [1.17, 6.889, 23.6], [8.973, 1.839, 13.862], [3.299, 6.044, 18.408], [7.9, 1.638, 16.28], [0.685, 1.108, 12.456], [8.562, 9.431, 15.9], [6.909, 6.498, 16.052], [9.43, 2.608, 15.666], [9.9, 9.658, 13.635], [4.631, 3.464, 19.883], [4.582, 1.881, 17.98], [3.782, 5.683, 12.14], [2.225, 2.063, 13.623], [3.221, 9.55, 15.902], [5.868, 3.253, 17.718], [7.678, 0.017, 17.272], [1.911, 0.156, 14.902], [10.257, 8.473, 17.617], [8.442, 6.218, 12.18], [5.672, 7.416, 15.073], [1.005, 5.66, 19.245], [3.382, 3.682, 14.16], [0.094, 7.528, 11.975], [10.593, 0.995, 16.481], [6.87, 8.0, 13.795], [1.637, 6.609, 11.543], [9.443, 0.713, 12.495], [1.769, 5.8, 13.479]]}, "run_times": ["melt and quench of 2 cells with the learned potential PET-MAD, 64 runs (171 atoms): 2,105 to 7,622 s each on 4 vCPUs (AMD EPYC, Intel Xeon).", "r²SCAN relaxation, 127 runs (171 atoms): 131 to 678 s each on 16 vCPUs (AMD EPYC, Intel Xeon).", "HSE06 single point, 4 runs (171 atoms): 549 to 724 s each on 16 vCPUs (AMD EPYC)."]}